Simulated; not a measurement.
{"compound": "Lu(iPr-guan)3", "formula": "C27H60LuN9", "g_per_mol": 685.8, "ligands_with_charges_guessed_from_their_bond_lengths": {"iPr-guan": "CC(C)N=C(N(C)C)[N-]C(C)C, bound by 2 N in the start"}, "crystal": "This packing is hypothetical. The start is the measured structure of Er(iPr-guan)3 (at 240 K, Milanov et al., 2012, doi:10.1039/c2dt31219k; COD 7020315), with its Er replaced by Lu. A real crystal of the compound, if there is one, may pack or join in another way, which would probably make it less volatile. As it's used here, it's in P-1 and is made of molecules, with 2 C27H60LuN9 in a primitive cell.", "method": "Plane-wave PAW DFT in VASP 6.6.1, at 520 eV, without spin–orbit coupling. rev-vdW-DF2 relaxed the crystal, with its cell and in its starting symmetry unless a mode at Γ proved clearly unstable, and the free molecule. r²SCAN-D4, r²SCAN+rVV10 and, in all but the dearest crystals, PBE0-D4 are single points on those structures. The compound is taken to stay this crystal and to evaporate whole: melting, other crystal forms, the loss of a ligand and decomposition weren't calculated, so a value doesn't show that it can be sublimed. Each molecule is in a cube that keeps it over 9 Å from its images, with a dipole correction. The crystal's k-mesh is 2×2×1 for its energies, in a primitive cell of 10.5×11.1×16.0 Å, and repeats over at least 10.5 Å for its relaxation. PBE0's exact exchange is cut off at 7 Å in both phases. No larger or smaller molecule was tried in the vapour. Every method shares rev-vdW-DF2's harmonic vibrations. The crystal has no thermal expansion or disorder, which overstates the entropy of sublimation and the pressure. The gas is ideal, with one conformer and any mirror image. Above its melting point the real pressure is the liquid's, which is lower. The vibrations come from finite differences, of 0.007 Å in the gas and 0.007 Å in the crystal, in a cell of 194 atoms at one k-point, with Phonopy and no dipole–dipole correction. Imaginary modes count as real, and none as under 8 cm⁻¹. By our own approximation, each group that can turn has a weak further spring, so that its entropy tends to a free rotor's and doesn't grow without limit.", "known_errors": ["In a check against measurements, rev-vdW-DF2 met our marks for enthalpies and temperatures, but missed our mark for changes between like compounds. They're mostly halides, carbonyls, cyclopentadienyls and β-diketonates, with no amide or alkoxide. Some vibrations, single points and gases' shapes were redone after its first scores.", "On 69 measured crystals the enthalpy's mean error was 13% in rev-vdW-DF2, 13% in r²SCAN-D4, 19% in r²SCAN+rVV10 and 11% in PBE0-D4, with biases of +8%, +3%, +17% and +3%. Part of that is the measurements', as two of one compound differ by 13% on average, in the 39 that have several. In rev-vdW-DF2 the change between 92 like pairs was off by 14 kJ/mol (81% of its mean size), with the right sign in 40 of the 53 changes of 10 kJ/mol or more.", "On 29, the kelvins at which a measured pressure is reached were off by 8%, 12%, 8% and 12%, in that order of methods, and the pressures by a mean 1.0, 1.6, 1.0 and 1.7 powers of ten. For the 16 metal-organics, hypothetical packings included, log10 of the calculated pressure over the measured one averaged +1.2, +1.9, +0.1 and +2.4, and 9 M(acac)3's entropies of sublimation were 12 to 20% too high, which r²SCAN+rVV10's high enthalpies offset.", "Hypothetical packings were off by 24% in 25 enthalpies and 15% in 6 temperatures, in rev-vdW-DF2. The worst temperature, ZrBr4's, was off by -44%.", "A second DFT program, our DFT code, repeated 44 early crystals' static energies on the same structures. It differed by a mean 1.5% in r²SCAN+rVV10, but was always lower in rev-vdW-DF2: by 4 to 7% for compounds with carbon, and by up to 18% for halides.", "In small crystals, 680 eV (six tested) or finer grids (five) moved the static energies by 0.6% at most. Another 3 Å on the least vacuum and the mesh's least repeat (eleven) moved them by up to 0.3%, or 2% in SbI3. A larger cell for the vibrations moved six crystals' entropies by up to 1.6%, and their lowest optical modes by up to 7%, but in 39 whose first cell had forces of over 0.04 eV/Å it moved the entropy by up to 6%, and in 17 of those a low mode by 10 to 58%. ", "For a random 30 early molecules of over 35 atoms, a longer search of the gas's shapes, from another seed, gained at most 0.6 kJ/mol (0.3% of the static energy). "], "spin": {"net_unpaired_electrons": "0", "about": "No other spin of the crystal's own molecule was calculated. The 4f shell of Lu is held in the core, and isn't counted."}, "sublimation": [{"change": "Lu(iPr-guan)3, crystal → Lu(iPr-guan)3, gas", "static_energy_kJ_per_mol": {"rev-vdW-DF2": 150.6, "r²SCAN-D4": 131.5, "r²SCAN+rVV10": 159.3, "PBE0-D4": 118.5, "range": "40.8 kJ/mol, 29% of their mean size"}, "enthalpy_at_298_K_kJ_per_mol": {"rev-vdW-DF2": 147.1, "r²SCAN-D4": 128.0, "r²SCAN+rVV10": 155.8, "PBE0-D4": 115.0, "range": "40.8 kJ/mol, 30% of their mean size"}, "entropy_at_298_K_and_1_bar_J_per_mol_K": 254, "zero_point_change_kJ_per_mol": -4.2}], "vapour_pressure_over_the_crystal": {"°C": [25, 150, 200, 250], "log10_Pa": {"r²SCAN-D4": [-4.2, 2.4, 4.1, 5.4], "r²SCAN+rVV10": [-9.0, -1.0, 1.0, 2.6], "PBE0-D4": [-1.9, 4.0, 5.5, 6.7]}, "K_at_which_it_is_133_Pa_(1_Torr)": {"rev-vdW-DF2": 478, "r²SCAN-D4": 415, "r²SCAN+rVV10": 507, "PBE0-D4": 373, "range": "134 K, 30% of their mean size"}}, "parts_of_the_first_static_energy_kJ_per_mol": {"parting_the_rigid_molecules_in_rev-vdW-DF2": 160.1, "their_relaxing_in_the_gas_in_rev-vdW-DF2": -9.5, "the_D4_term_of_r²SCAN-D4": 99.4, "the_D4_term_of_PBE0-D4": 152.3}, "in_rev-vdW-DF2": {"mean_bonds_Å": {"relaxed_crystal": {"Lu–N": 2.319}, "gas": {"Lu–N": 2.317}}, "crystal": {"density_g_per_cm3": 1.361, "short_contacts_between_molecules_Å": {"H···H": 2.19, "C···H": 2.77, "C···C": 3.51}, "lowest_optical_modes_at_Γ_cm-1": "27 28 29 35 38 38 41 42 45 47 49 49", "space_group": "P-1", "hall_symbol": "-P 1", "cell_Å_and_degrees": [10.475, 11.148, 15.988, 91.012, 95.804, 115.424], "fractional_sites": "Lu 0.1885 0.8789 0.2424; N 0.2841 0.6603 0.4245; N 0.8105 0.6846 0.0847; N 0.4548 0.2780 0.2257; N 0.2594 0.7140 0.2801; N 0.2209 0.8353 0.3819; N 0.0668 0.7921 0.1107; N 0.9416 0.7805 0.2203; N 0.3978 0.0447 0.2046; N 0.2386 0.1027 0.2598; C 0.3991 0.6213 0.4235; C 0.1952 0.6097 0.4912; C 0.6901 0.7158 0.0870; C 0.7949 0.5895 0.0171; C 0.4959 0.3686 0.3001; C 0.5335 0.3291 0.1549; C 0.0910 0.5111 0.1930; C 0.3547 0.5973 0.1911; C 0.1261 0.8989 0.5016; C 0.3668 0.0485 0.4632; C 0.1706 0.9747 0.0179; C 0.1721 0.7530 0.9883; C 0.8642 0.6284 0.3338; C 0.7814 0.8069 0.3133; C 0.6111 0.0600 0.2948; C 0.5540 0.9650 0.1442; C 0.0269 0.1280 0.2013; C 0.1332 0.2096 0.3505; C 0.2374 0.5831 0.2455; C 0.2581 0.9033 0.4659; C 0.0898 0.8238 0.0235; C 0.8228 0.7086 0.2684; C 0.5463 0.0672 0.2057; C 0.1658 0.1891 0.2615; C 0.2556 0.7361 0.3628; C 0.9379 0.7522 0.1377; C 0.3650 0.1426 0.2301; H 0.4619 0.6671 0.3721; H 0.3602 0.5118 0.4155; H 0.4707 0.6564 0.4837; H 0.1044 0.6347 0.4824; H 0.2537 0.6499 0.5547; H 0.1533 0.4998 0.4895; H 0.7144 0.7951 0.1360; H 0.5929 0.6280 0.0995; H 0.6663 0.7513 0.0257; H 0.8878 0.5674 0.0220; H 0.6990 0.4952 0.0215; H 0.7823 0.6253 0.9540; H 0.4321 0.3182 0.3502; H 0.4810 0.4592 0.2874; H 0.6095 0.4000 0.3234; H 0.6503 0.3657 0.1710; H 0.5146 0.4139 0.1318; H 0.4966 0.2513 0.1031; H 0.0047 0.4899 0.2328; H 0.0782 0.4158 0.1635; H 0.0790 0.5739 0.1431; H 0.4614 0.6536 0.2261; H 0.3469 0.6510 0.1349; H 0.3444 0.4988 0.1693; H 0.0466 0.7963 0.5077; H 0.0746 0.9473 0.4599; H 0.1560 0.9523 0.5643; H 0.4642 0.0540 0.4398; H 0.3959 0.0998 0.5267; H 0.3216 0.1007 0.4205; H 0.2764 0.0127 0.0552; H 0.1843 0.9990 0.9519; H 0.1119 0.0263 0.0428; H 0.1131 0.6441 0.9886; H 0.1926 0.7782 0.9231; H 0.2756 0.7837 0.0274; H 0.8755 0.5446 0.3033; H 0.7830 0.5881 0.3775; H 0.9667 0.6933 0.3705; H 0.7454 0.8632 0.2685; H 0.8742 0.8791 0.3550; H 0.6956 0.7552 0.3526; H 0.6083 0.1364 0.3384; H 0.7231 0.0770 0.2953; H 0.5505 0.9613 0.3186; H 0.4893 0.8637 0.1623; H 0.5137 0.9742 0.0793; H 0.6647 0.9790 0.1445; H 0.0494 0.1233 0.1358; H 0.9658 0.1874 0.2048; H 0.9605 0.0256 0.2172; H 0.2303 0.2560 0.3959; H 0.0645 0.1131 0.3735; H 0.0766 0.2734 0.3505; H 0.2401 0.5192 0.2971; H 0.3078 0.8548 0.5091; H 0.9866 0.7911 0.9837; H 0.7293 0.6377 0.2261; H 0.6128 0.1670 0.1853; H 0.2339 0.2873 0.2395"}, "gas": {"Lu(iPr-guan)3": {"search": "The learned potential OrbMol-v2 relaxed 40 shaken starts, with any groups turned, and no other isomer tried. DFT relaxed the shape that it has in the crystal's start, and the potential's lowest. They ended within 0.3 kJ/mol.", "ligand_atoms_at_bonding_distance": "Lu has 6 N", "dipole_D": 0.02, "symmetry_within_0.3_Å": {"symmetry_number": 6, "is_chiral": true}, "lowest_modes_cm-1": "33 33 40 48 48 52 56 56 57 63 65 65", "structure_Å": "Lu 0.000 0.000 0.000; N -2.762 0.175 -3.078; N 2.869 2.959 0.377; N -0.107 -3.134 2.702; N -0.528 -0.157 -2.251; N -2.167 0.328 -0.753; N 2.202 0.707 -0.139; N 0.598 2.181 0.506; N 0.314 -2.238 0.510; N -0.419 -0.820 2.126; C -2.811 -0.828 -4.119; C -3.733 1.242 -3.175; C 2.914 3.840 1.523; C 3.885 3.173 -0.631; C -1.231 -3.341 3.589; C 0.976 -4.086 2.813; C 1.018 1.317 -3.475; C 0.904 -1.146 -3.984; C -3.988 1.341 0.546; C -3.635 -1.151 0.559; C 3.565 -0.864 1.179; C 4.017 -0.500 -1.272; C -0.847 3.668 -0.822; C -0.813 3.805 1.692; C -0.929 -3.556 -1.158; C 1.554 -3.852 -0.866; C 0.827 0.586 3.717; C -1.674 0.352 3.883; C 0.105 0.085 -3.547; C -3.536 0.132 -0.277; C 3.546 0.154 0.030; C 0.019 3.522 0.438; C 0.234 -3.538 -0.156; C -0.367 -0.355 3.512; C -1.827 0.116 -2.036; C 1.898 1.958 0.249; C -0.071 -2.073 1.787; H -2.070 -1.611 -3.916; H -2.615 -0.407 -5.125; H -3.813 -1.300 -4.144; H -3.569 1.968 -2.369; H -4.776 0.874 -3.113; H -3.621 1.770 -4.142; H 2.137 3.553 2.242; H 2.769 4.903 1.249; H 3.898 3.755 2.027; H 3.722 2.489 -1.474; H 3.826 4.211 -1.013; H 4.910 3.017 -0.241; H -2.011 -2.598 3.381; H -0.948 -3.268 4.658; H -1.662 -4.348 3.425; H 0.660 -5.120 2.573; H 1.373 -4.088 3.847; H 1.791 -3.802 2.135; H 0.428 2.221 -3.265; H 1.551 1.467 -4.429; H 1.758 1.192 -2.668; H 0.262 -2.038 -4.058; H 1.696 -1.361 -3.249; H 1.382 -0.980 -4.963; H -3.941 2.271 -0.043; H -3.334 1.465 1.424; H -5.021 1.210 0.906; H -3.412 -2.033 -0.061; H -4.647 -1.271 0.978; H -2.908 -1.120 1.386; H 2.813 -1.649 1.000; H 4.558 -1.336 1.269; H 3.329 -0.372 2.134; H 4.026 0.220 -2.104; H 5.031 -0.916 -1.160; H 3.339 -1.323 -1.545; H -0.229 3.569 -1.727; H -1.341 4.653 -0.847; H -1.618 2.881 -0.843; H -0.204 3.722 2.606; H -1.637 3.079 1.769; H -1.250 4.816 1.656; H -1.890 -3.435 -0.635; H -0.956 -4.508 -1.713; H -0.822 -2.727 -1.876; H 1.761 -3.087 -1.630; H 2.399 -3.861 -0.160; H 1.509 -4.832 -1.367; H 1.774 0.049 3.554; H 0.835 0.995 4.742; H 0.777 1.422 3.001; H -2.542 -0.314 3.759; H -1.825 1.228 3.232; H -1.651 0.702 4.927; H -0.662 0.295 -4.314; H -4.225 0.014 -1.133; H 4.258 0.956 0.297; H 0.819 4.281 0.370; H 0.036 -4.335 0.584; H -0.226 -1.211 4.197"}}}, "run_times": ["r²SCAN single point on a molecule, to choose its spin, in VASP (97 atoms): 149 s on 32 vCPUs (AMD EPYC).", "rev-vdW-DF2 relaxation of a crystal and its cell in VASP (194 atoms): 2,255 s on 16 vCPUs (AMD EPYC).", "rev-vdW-DF2 force constants of a crystal by finite differences in VASP, 8 runs (194 atoms): 4,507 to 5,608 s each on 16 vCPUs (AMD EPYC, Intel Xeon).", "phonons and free energies from the force constants, in Phonopy (194 atoms): 6 s on 4 vCPUs (AMD EPYC).", "single points on a crystal, up to r²SCAN+rVV10, in VASP (194 atoms): 2,592 s on 16 vCPUs (AMD EPYC).", "single points in VASP, with no result as it passed its time limit: 54,004 s on 16 vCPUs (AMD EPYC).", "single points in VASP, with no result as it passed its time limit: 54,004 s on 32 vCPUs (Intel Xeon).", "single points on a crystal, up to PBE0, in VASP (194 atoms): 7,541 s on 60 vCPUs (Intel Xeon).", "rev-vdW-DF2 single point on a molecule in its crystal's shape, in VASP (97 atoms): 186 s on 32 vCPUs (AMD EPYC).", "a search of a molecule's shapes, with the learned potential OrbMol-v2 (97 atoms): 837 s on 8 vCPUs (AMD EPYC).", "rev-vdW-DF2 relaxation of a molecule in VASP, 2 runs (97 atoms): 979 to 1,682 s each on 32 vCPUs (AMD EPYC, Intel Xeon).", "rev-vdW-DF2 force constants of a molecule by finite differences in VASP, 6 runs (97 atoms): 1,148 to 1,967 s each on 32 vCPUs (AMD EPYC, Intel Xeon).", "single points on a molecule, up to r²SCAN+rVV10, in VASP (97 atoms): 1,051 s on 32 vCPUs (Intel Xeon).", "single points on a molecule, up to PBE0, in VASP (97 atoms): 2,104 s on 32 vCPUs (AMD EPYC)."]}